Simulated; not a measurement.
{"formula": "Ca2BiAlO6", "space_group": "P2_1/c", "property": "dielectric response", "method": {"name": "r²SCAN perturbation theory, at 0 K", "program": "dft", "known_error": "In our tests of r²SCAN on salts of Pb or Bi, without spin–orbit coupling, the static permittivity was typically 17% from the measured one and up to 68% (12 crystals), and no electronic permittivity under 10 was compared with a measurement."}, "notes": ["The indices and the reflectance, at normal incidence, hold well below the gap and above the vibrations, and the polarisability is by Clausius and Mossotti's relation. A single permittivity is a mean over directions, and the single index and the reflectance follow from the mean electronic permittivity. The principal indices are listed lowest first, and the birefringence is their spread.", "Tensors have x along a and y in the plane of a and b, and a Born tensor is that of the atom at its site's listed position, with a row for each direction of the field. An element's sites are numbered in the structure's order.", "The listed frequencies are harmonic, at Γ and transverse, with each degenerate set given once. Stability away from Γ wasn't calculated.", "The remaining notes are on the crystal's structure and ground state.", "The gap in r²SCAN is typically 20 to 30% too narrow, by our tests."], "values": {"static_permittivity": 16.7, "electronic_permittivity": 4.38, "ionic_permittivity": 12.3, "refractive_index": 2.09, "principal_refractive_indices": [2.082, 2.094, 2.101], "birefringence": 0.019, "reflectance_below_the_gap": 0.125, "electronic_polarisability_Å3_per_formula_unit": 14.8, "static_permittivity_tensor": [[15.4, 0, 0.4], [0, 15.5, 0], [0.4, 0, 19.2]], "electronic_permittivity_tensor": [[4.35, 0, 0.02], [0, 4.41, 0], [0.02, 0, 4.37]], "born_charges_e": [{"site": "Ca", "mean": 2.43, "tensor": [[2.47, -0.12, 0.1], [-0.23, 2.44, 0], [-0.07, -0.15, 2.38]]}, {"site": "Bi", "mean": 4.37, "tensor": [[4.37, -0.17, 0.32], [0.17, 4.39, 0.01], [-0.22, -0.03, 4.36]]}, {"site": "Al", "mean": 3.74, "tensor": [[3.69, -0.47, -0.74], [0.53, 3.82, 0.03], [0.68, -0.28, 3.73]]}, {"site": "O1", "mean": -2.16, "tensor": [[-1.96, -0.05, -0.06], [-0.14, -1.72, 0.01], [-0.14, 0.07, -2.8]]}, {"site": "O2", "mean": -2.15, "tensor": [[-2.33, 0.49, 0.07], [0.56, -2.34, 0.09], [0, 0.03, -1.79]]}, {"site": "O3", "mean": -2.18, "tensor": [[-2.21, -0.5, 0.1], [-0.47, -2.48, 0.13], [-0.03, 0.16, -1.84]]}], "infrared_active_frequencies_cm-1": [98, 107, 148, 154, 170, 186, 188, 206, 222, 236, 244, 255, 256, 277, 308, 320, 339, 344, 353, 367, 396, 401, 406, 407, 445, 453, 507, 576, 579, 587, 595, 598, 608], "permittivity_that_each_adds": [0.07, 0.31, 0.03, 0.03, 2.36, 0.3, 0.35, 0.71, 0.04, 0.04, 1.05, 0.66, 0.79, 1.01, 0.03, 0.3, 0.5, 0.5, 0.06, 0.3, 0.46, 0.62, 0.65, 0.41, 0.03, 0.02, 0.06, 0.01, 0.22, 0.02, 0.23, 0.02, 0.15], "other_optical_frequencies_cm-1": [166, 175, 182, 196, 197, 222, 228, 251, 264, 274, 310, 352, 355, 364, 424, 428, 431, 445, 494, 501, 507, 629, 687, 704], "highest_polar_longitudinal_frequency_cm-1": 694}, "structure": {"cell": {"a": 5.437, "b": 5.564, "c": 9.443, "beta": 124.83}, "sites": [["Ca", "4e", 0.2639, 0.0507, 0.751], ["Bi", "2a", 0, 0, 0], ["Al", "2d", 0.5, 0, 0.5], ["O", "4e", 0.1679, 0.0305, 0.2618], ["O", "4e", 0.2614, 0.694, 0.048], ["O", "4e", 0.3599, 0.2152, 0.0502]], "relaxed_in": "r²SCAN", "starting_structure": "a calculated one from the Alexandria database"}, "ground_state": {"method": "r²SCAN", "program": "dft", "energy_above_hull_meV_per_atom": 16, "magnetic_order": "none"}, "notes_on_the_results": {"notes": ["Of the 12.3 that the ions add to the mean permittivity, 2.36 comes from the vibration at 170 cm⁻¹ (kinetic energy 48% O and 46% Ca), 1.05 from that at 244 cm⁻¹ (65% O and 26% Bi) and 1.01 from that at 277 cm⁻¹ (84% O and 11% Ca). The lowest vibration that adds 0.1 or more is at 107 cm⁻¹ (75% Bi, 13% O and 11% Ca), and adds 0.31. The polar vibrations' mean frequency, weighted by what each adds and taken over inverse squares, is 230 cm⁻¹.", "The lowest optical vibration's kinetic energy is 68% Bi, 16% O and 14% Ca, and the highest one's 99% O.", "The structure's symmetry forbids piezoelectricity."]}, "run_times": {"this_property": ["r²SCAN DFPT Γ-point phonons, permittivity and Born charges with their ground state (20 atoms, 72 k-points, further k-points of its own for the field's response): 51 s on 16 vCPUs (AMD EPYC)."]}}